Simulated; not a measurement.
{"series": "Hf0.5Zr0.5O2 with n Se on anion sites, in a cell of 32 formula units, stress-free", "what_changes": "the number n", "about": "These values are gathered from the members' own records, and the series may have further members that aren't given here. A pair of members is compared in the methods that have both. The methods disagree on it if two put it in opposite orders, each by more than any stated margin, and it's otherwise too close to tell if one is within that margin. Signs are counted likewise. A percentage is null where the mean size is within the margin. Agreement between methods doesn't show that they're right.", "quantities": [{"quantity": "the monoclinic (P2₁/c) phase's energy over the polar phase's, in meV per formula unit", "methods_and_checks": ["DFT, from structures that the learned potential PET-MAD proposed. Each semilocal functional has its own relaxations, and any other method is a single point on those of r²SCAN+rVV10. The nearest checks against measurements follow, for r²SCAN+rVV10. The tetragonal phase's energy over the monoclinic's at 0 K, against the heats of that change in hot HfO2 and ZrO2: 28% too high on 2 values (mark 30%); the change is 98% off. This missed our marks. Whether the dopants with which one lab found a high remanent polarisation (Y, La, Sr, Ba, Nd, Sm and Er) favour polar over monoclinic HfO2, at 6.25%, more than those with a low one (Al, Ga, In, Mg, Co and Ni): 42 of 42 pairs go the right way. This met our marks. The order within either group wasn't tested. Which way HfO2's phases move with more Y, Sr, Ba, Mg or Ce, against experiment: 5 of 6 go the right way. This met our marks. The wrong one is Mg's."], "members": [{"member": "n = 0 (Hf16Zr16O64)", "r²SCAN+rVV10": -38.9, "r²SCAN": -55.7, "PBEsol": -56.4, "LDA": -44.2, "HSE06": -65.6}, {"member": "n = 1 (Hf16Zr16O63Se)", "r²SCAN+rVV10": -45.5, "r²SCAN": -58.5, "PBEsol": -59.6, "LDA": -50.5, "HSE06": -65.7}, {"member": "n = 2 (Hf16Zr16O62Se2)", "r²SCAN+rVV10": -53.0, "r²SCAN": -65.8, "PBEsol": -67.1, "LDA": -58.3, "HSE06": -75.6}, {"member": "n = 4 (Hf16Zr16O60Se4)", "r²SCAN+rVV10": -75.0, "r²SCAN": -85.9, "PBEsol": -86.1, "LDA": -79.1, "HSE06": -97.3}], "agreement": {"margin": 2.0, "all methods": {"on_each_member's_sign": {"agree": 4, "disagree": 0}, "on_each_pair's_order": {"agree": 5, "disagree": 0, "too_close_to_tell": 1}}, "r²SCAN against r²SCAN+rVV10": {"on_each_member's_sign": {"agree": 4, "disagree": 0}, "on_each_pair's_order": {"agree": 6, "disagree": 0}, "mean_difference": -13.4, "mean_absolute_difference_as_percent_of_the_mean_size": 25.2, "mean_absolute_difference_in_changes_between_members_as_percent_of_their_mean_size": 15.5}, "PBEsol against r²SCAN+rVV10": {"on_each_member's_sign": {"agree": 4, "disagree": 0}, "on_each_pair's_order": {"agree": 6, "disagree": 0}, "mean_difference": -14.2, "mean_absolute_difference_as_percent_of_the_mean_size": 26.7, "mean_absolute_difference_in_changes_between_members_as_percent_of_their_mean_size": 16.6}, "LDA against r²SCAN+rVV10": {"on_each_member's_sign": {"agree": 4, "disagree": 0}, "on_each_pair's_order": {"agree": 6, "disagree": 0}, "mean_difference": -4.92, "mean_absolute_difference_as_percent_of_the_mean_size": 9.3, "mean_absolute_difference_in_changes_between_members_as_percent_of_their_mean_size": 3.4}, "HSE06 against r²SCAN+rVV10": {"on_each_member's_sign": {"agree": 4, "disagree": 0}, "on_each_pair's_order": {"agree": 5, "disagree": 0, "too_close_to_tell": 1}, "mean_difference": -22.9, "mean_absolute_difference_as_percent_of_the_mean_size": 43.2, "mean_absolute_difference_in_changes_between_members_as_percent_of_their_mean_size": 17.1}}}, {"quantity": "the tetragonal (P4₂/nmc) phase's energy over the polar phase's, in meV per formula unit", "methods_and_checks": ["DFT, from structures that the learned potential PET-MAD proposed. Each semilocal functional has its own relaxations, and any other method is a single point on those of r²SCAN+rVV10. The nearest checks against measurements follow, for r²SCAN+rVV10. The tetragonal phase's energy over the monoclinic's at 0 K, against the heats of that change in hot HfO2 and ZrO2: 28% too high on 2 values (mark 30%); the change is 98% off. This missed our marks. Whether the dopants with which one lab found a high remanent polarisation (Y, La, Sr, Ba, Nd, Sm and Er) favour polar over monoclinic HfO2, at 6.25%, more than those with a low one (Al, Ga, In, Mg, Co and Ni): 42 of 42 pairs go the right way. This met our marks. The order within either group wasn't tested. Which way HfO2's phases move with more Y, Sr, Ba, Mg or Ce, against experiment: 5 of 6 go the right way. This met our marks. The wrong one is Mg's."], "members": [{"member": "n = 0 (Hf16Zr16O64)", "r²SCAN+rVV10": 53.9, "r²SCAN": 56.4, "PBEsol": 50.5, "LDA": 39.2, "HSE06": 54.2}, {"member": "n = 1 (Hf16Zr16O63Se)", "note": "Its own record lists a doubt. The cell that is listed as tetragonal is so only on average. It has distorted with the cell's own period, and only 62% of the Hf and Zr that could have eight bonds keep them. An undistorted tetragonal phase would lie higher. In r²SCAN, the tetragonal phase relaxed to a structure nearer to the polar phase.", "r²SCAN+rVV10": 53.5, "PBEsol": 51.3, "LDA": 49.9, "HSE06": 48.2}, {"member": "n = 2 (Hf16Zr16O62Se2)", "note": "Its own record lists a doubt. The cell that is listed as tetragonal is so only on average. It has distorted with the cell's own period, and only 41% of the Hf and Zr that could have eight bonds keep them. An undistorted tetragonal phase would lie higher.", "r²SCAN+rVV10": 29.9, "r²SCAN": 22.6, "PBEsol": 26.7, "LDA": 28.0, "HSE06": 20.3}, {"member": "n = 4 (Hf16Zr16O60Se4)", "note": "Its own record lists a doubt. The cell that is listed as tetragonal is so only on average. It has distorted with the cell's own period, and only 34% of the Hf and Zr that could have eight bonds keep them. An undistorted tetragonal phase would lie higher.", "r²SCAN+rVV10": 39.7, "r²SCAN": 27.5, "PBEsol": 36.4, "LDA": 41.0, "HSE06": 24.7}], "agreement": {"margin": 2.0, "all methods": {"on_each_member's_sign": {"agree": 4, "disagree": 0}, "on_each_pair's_order": {"agree": 4, "disagree": 1, "too_close_to_tell": 1}}, "PBEsol against r²SCAN+rVV10": {"on_each_member's_sign": {"agree": 4, "disagree": 0}, "on_each_pair's_order": {"agree": 5, "disagree": 0, "too_close_to_tell": 1}, "mean_difference": -3.03, "mean_absolute_difference_as_percent_of_the_mean_size": 6.8, "mean_absolute_difference_in_changes_between_members_as_percent_of_their_mean_size": 4.3}, "LDA against r²SCAN+rVV10": {"on_each_member's_sign": {"agree": 4, "disagree": 0}, "on_each_pair's_order": {"agree": 4, "disagree": 0, "too_close_to_tell": 2}, "mean_difference": -4.72, "mean_absolute_difference_as_percent_of_the_mean_size": 12.1, "mean_absolute_difference_in_changes_between_members_as_percent_of_their_mean_size": 57.9}, "HSE06 against r²SCAN+rVV10": {"on_each_member's_sign": {"agree": 4, "disagree": 0}, "on_each_pair's_order": {"agree": 5, "disagree": 0, "too_close_to_tell": 1}, "mean_difference": -7.4, "mean_absolute_difference_as_percent_of_the_mean_size": 17.1, "mean_absolute_difference_in_changes_between_members_as_percent_of_their_mean_size": 58.5}, "r²SCAN against r²SCAN+rVV10": {"on_each_member's_sign": {"agree": 3, "disagree": 0}, "on_each_pair's_order": {"agree": 3, "disagree": 0}, "mean_difference": -5.67, "mean_absolute_difference_as_percent_of_the_mean_size": 17.8, "mean_absolute_difference_in_changes_between_members_as_percent_of_their_mean_size": 61.3}}}, {"quantity": "the polar phase's gap, in eV", "methods_and_checks": ["DFT, from structures that the learned potential PET-MAD proposed. Each semilocal functional has its own relaxations, and any other method is a single point on those of r²SCAN+rVV10. The gap counts a defect's level. The nearest checks against measurements follow. The HSE06 gap, against a film of Hf0.5Zr0.5O2: 6% too high on 1 value (mark 10%). This met our marks."], "members": [{"member": "n = 0 (Hf16Zr16O64)", "r²SCAN+rVV10": 4.58, "r²SCAN": 4.58, "PBEsol": 4.03, "LDA": 4.05, "HSE06": 5.72}, {"member": "n = 1 (Hf16Zr16O63Se)", "r²SCAN+rVV10": 3.47, "r²SCAN": 3.48, "PBEsol": 3.01, "LDA": 2.96, "HSE06": 4.33}, {"member": "n = 2 (Hf16Zr16O62Se2)", "r²SCAN+rVV10": 2.55, "r²SCAN": 2.55, "PBEsol": 2.11, "LDA": 2.04, "HSE06": 3.32}, {"member": "n = 4 (Hf16Zr16O60Se4)", "r²SCAN+rVV10": 2.17, "r²SCAN": 2.2, "PBEsol": 1.76, "LDA": 1.69, "HSE06": 2.87}], "agreement": {"margin": 0.03, "all methods": {"on_each_member's_sign": {"agree": 4, "disagree": 0}, "on_each_pair's_order": {"agree": 6, "disagree": 0}}, "r²SCAN against r²SCAN+rVV10": {"on_each_member's_sign": {"agree": 4, "disagree": 0}, "on_each_pair's_order": {"agree": 6, "disagree": 0}, "mean_difference": 0.01, "mean_absolute_difference_as_percent_of_the_mean_size": 0.3, "mean_absolute_difference_in_changes_between_members_as_percent_of_their_mean_size": 1.2}, "PBEsol against r²SCAN+rVV10": {"on_each_member's_sign": {"agree": 4, "disagree": 0}, "on_each_pair's_order": {"agree": 6, "disagree": 0}, "mean_difference": -0.465, "mean_absolute_difference_as_percent_of_the_mean_size": 14.6, "mean_absolute_difference_in_changes_between_members_as_percent_of_their_mean_size": 5.4}, "LDA against r²SCAN+rVV10": {"on_each_member's_sign": {"agree": 4, "disagree": 0}, "on_each_pair's_order": {"agree": 6, "disagree": 0}, "mean_difference": -0.508, "mean_absolute_difference_as_percent_of_the_mean_size": 15.9, "mean_absolute_difference_in_changes_between_members_as_percent_of_their_mean_size": 1.8}, "HSE06 against r²SCAN+rVV10": {"on_each_member's_sign": {"agree": 4, "disagree": 0}, "on_each_pair's_order": {"agree": 6, "disagree": 0}, "mean_difference": 0.867, "mean_absolute_difference_as_percent_of_the_mean_size": 27.2, "mean_absolute_difference_in_changes_between_members_as_percent_of_their_mean_size": 17.3}}}, {"quantity": "the barrier to uniform reversal by the tetragonal structure, in meV per formula unit", "methods_and_checks": ["DFT, from structures that the learned potential PET-MAD proposed. Each semilocal functional has its own relaxations, and any other method is a single point on those of r²SCAN+rVV10. A barrier is its top over the starting state, so it leaves out the larger climb from any lower structure on the way. Barriers have no measured values. The nearest checks against measurements follow, for r²SCAN+rVV10. The steepest slope of a uniform reversal's energy against its polarisation, on the route where it's least, against the coercive fields along c of (111) HfO2 films with Ce, Y or Zr: 7.7 times as large on 5 values (mark 50%). This missed our marks. Films switch by nuclei and moving walls."], "members": [{"member": "n = 0 (Hf16Zr16O64)", "r²SCAN+rVV10": 62.2, "r²SCAN": 61.1, "PBEsol": 59.2, "LDA": 56.9, "HSE06": 59.4}, {"member": "n = 1 (Hf16Zr16O63Se)", "r²SCAN+rVV10": 71.7, "r²SCAN": 70.7, "PBEsol": 81.7, "LDA": 72.7, "HSE06": 65.9}, {"member": "n = 2 (Hf16Zr16O62Se2)", "r²SCAN+rVV10": 97.5, "r²SCAN": 85.6, "PBEsol": 91.1, "LDA": 101.7, "HSE06": 78.8}, {"member": "n = 4 (Hf16Zr16O60Se4)", "note": "No value, for a reason that its own record gives."}], "agreement": {"margin": 2.0, "all methods": {"on_each_member's_sign": {"agree": 3, "disagree": 0}, "on_each_pair's_order": {"agree": 3, "disagree": 0}}, "r²SCAN against r²SCAN+rVV10": {"on_each_member's_sign": {"agree": 3, "disagree": 0}, "on_each_pair's_order": {"agree": 3, "disagree": 0}, "mean_difference": -4.67, "mean_absolute_difference_as_percent_of_the_mean_size": 6.1, "mean_absolute_difference_in_changes_between_members_as_percent_of_their_mean_size": 30.9}, "PBEsol against r²SCAN+rVV10": {"on_each_member's_sign": {"agree": 3, "disagree": 0}, "on_each_pair's_order": {"agree": 3, "disagree": 0}, "mean_difference": 0.2, "mean_absolute_difference_as_percent_of_the_mean_size": 8.4, "mean_absolute_difference_in_changes_between_members_as_percent_of_their_mean_size": 46.5}, "LDA against r²SCAN+rVV10": {"on_each_member's_sign": {"agree": 3, "disagree": 0}, "on_each_pair's_order": {"agree": 3, "disagree": 0}, "mean_difference": -0.0333, "mean_absolute_difference_as_percent_of_the_mean_size": 4.5, "mean_absolute_difference_in_changes_between_members_as_percent_of_their_mean_size": 26.9}, "HSE06 against r²SCAN+rVV10": {"on_each_member's_sign": {"agree": 3, "disagree": 0}, "on_each_pair's_order": {"agree": 3, "disagree": 0}, "mean_difference": -9.1, "mean_absolute_difference_as_percent_of_the_mean_size": 11.8, "mean_absolute_difference_in_changes_between_members_as_percent_of_their_mean_size": 45.0}}}, {"quantity": "the barrier to uniform reversal across the cation planes, in meV per formula unit", "methods_and_checks": ["DFT, from structures that the learned potential PET-MAD proposed. Each semilocal functional has its own relaxations, and any other method is a single point on those of r²SCAN+rVV10. A barrier is its top over the starting state, so it leaves out the larger climb from any lower structure on the way. Barriers have no measured values. The nearest checks against measurements follow, for r²SCAN+rVV10. The steepest slope of a uniform reversal's energy against its polarisation, on the route where it's least, against the coercive fields along c of (111) HfO2 films with Ce, Y or Zr: 7.7 times as large on 5 values (mark 50%). This missed our marks. Films switch by nuclei and moving walls."], "members": [{"member": "n = 0 (Hf16Zr16O64)", "r²SCAN+rVV10": 148.2, "r²SCAN": 161.8, "PBEsol": 152.4, "LDA": 148.3, "HSE06": 181.5}, {"member": "n = 1 (Hf16Zr16O63Se)", "r²SCAN+rVV10": 127.5, "r²SCAN": 139.3, "PBEsol": 131.0, "LDA": 127.9, "HSE06": 157.1}, {"member": "n = 2 (Hf16Zr16O62Se2)", "r²SCAN+rVV10": 92.1, "r²SCAN": 99.5, "PBEsol": 94.1, "LDA": 92.9, "HSE06": 112.5}, {"member": "n = 4 (Hf16Zr16O60Se4)", "r²SCAN+rVV10": 55.6, "r²SCAN": 60.6, "PBEsol": 56.4, "LDA": 56.4, "HSE06": 68.0}], "agreement": {"margin": 2.0, "all methods": {"on_each_member's_sign": {"agree": 4, "disagree": 0}, "on_each_pair's_order": {"agree": 6, "disagree": 0}}, "r²SCAN against r²SCAN+rVV10": {"on_each_member's_sign": {"agree": 4, "disagree": 0}, "on_each_pair's_order": {"agree": 6, "disagree": 0}, "mean_difference": 9.45, "mean_absolute_difference_as_percent_of_the_mean_size": 8.9, "mean_absolute_difference_in_changes_between_members_as_percent_of_their_mean_size": 9.6}, "PBEsol against r²SCAN+rVV10": {"on_each_member's_sign": {"agree": 4, "disagree": 0}, "on_each_pair's_order": {"agree": 6, "disagree": 0}, "mean_difference": 2.63, "mean_absolute_difference_as_percent_of_the_mean_size": 2.5, "mean_absolute_difference_in_changes_between_members_as_percent_of_their_mean_size": 3.7}, "LDA against r²SCAN+rVV10": {"on_each_member's_sign": {"agree": 4, "disagree": 0}, "on_each_pair's_order": {"agree": 6, "disagree": 0}, "mean_difference": 0.525, "mean_absolute_difference_as_percent_of_the_mean_size": 0.5, "mean_absolute_difference_in_changes_between_members_as_percent_of_their_mean_size": 0.8}, "HSE06 against r²SCAN+rVV10": {"on_each_member's_sign": {"agree": 4, "disagree": 0}, "on_each_pair's_order": {"agree": 6, "disagree": 0}, "mean_difference": 23.9, "mean_absolute_difference_as_percent_of_the_mean_size": 22.6, "mean_absolute_difference_in_changes_between_members_as_percent_of_their_mean_size": 23.0}}}, {"quantity": "the barrier on the lowest free path found, in meV per formula unit", "methods_and_checks": ["DFT, from structures that the learned potential PET-MAD proposed. Each semilocal functional has its own relaxations, and any other method is a single point on those of r²SCAN+rVV10. A barrier is its top over the starting state, so it leaves out the larger climb from any lower structure on the way. On a free path the rows of atoms needn't reverse in step, so its barrier depends on the cell's size. The main method is r²SCAN+rVV10. The other methods have only the saddle that is highest in the main one. Barriers have no measured values. The nearest checks against measurements follow, for r²SCAN+rVV10. The steepest slope of a uniform reversal's energy against its polarisation, on the route where it's least, against the coercive fields along c of (111) HfO2 films with Ce, Y or Zr: 7.7 times as large on 5 values (mark 50%). This missed our marks. Films switch by nuclei and moving walls."], "members": [{"member": "n = 0 (Hf16Zr16O64)", "r²SCAN+rVV10": 56.8, "r²SCAN": 61.4, "PBEsol": 56.3, "LDA": 55.9}, {"member": "n = 1 (Hf16Zr16O63Se)", "r²SCAN": 47.0, "PBEsol": 43.4, "LDA": 46.4, "HSE06": 49.9}, {"member": "n = 2 (Hf16Zr16O62Se2)", "note": "Its own record lists a doubt. In PET-MAD the free path passes through a structure 31 meV per formula unit below both polar states. The barrier that is given counts from the start, and the climb out of that structure is larger.", "r²SCAN+rVV10": 26.0, "r²SCAN": 24.5, "PBEsol": 22.4, "LDA": 25.5, "HSE06": 26.7}, {"member": "n = 4 (Hf16Zr16O60Se4)", "note": "Its own record lists a doubt. In PET-MAD the free path passes through a structure 35 meV per formula unit below both polar states. The barrier that is given counts from the start, and the climb out of that structure is larger. The structure found as the free path's top lies no higher than an end of its path in r²SCAN (7.1 meV per formula unit), PBEsol (4.0 meV per formula unit), LDA (8.9 meV per formula unit) and HSE06 (4.6 meV per formula unit), so it's no top there, and isn't given as a barrier.", "r²SCAN+rVV10": 11.0}]}, {"quantity": "the polarisation that reverses by the tetragonal structure, in μC/cm²", "methods_and_checks": ["DFT, from structures that the learned potential PET-MAD proposed. Each semilocal functional has its own relaxations, and any other method is a single point on those of r²SCAN+rVV10. The nearest checks against measurements follow, for r²SCAN+rVV10. The polarisation by the tetragonal route, against spontaneous ones inferred from Y-doped HfO2 films: 12% off on 3 values (mark 20%). This met our marks. That polarisation, against √3 times the remanent one of (111) HfO2 films with Ce, Y or Zr: 2.1 times as large on 5 values (mark 20%); the changes are 46% off; 2 of 2 go the right way. This missed our marks. A remanent value counts only the part of a film that is polar and switches."], "members": [{"member": "n = 0 (Hf16Zr16O64)", "r²SCAN+rVV10": 53.8, "r²SCAN": 52.0, "PBEsol": 54.5, "LDA": 56.7}, {"member": "n = 1 (Hf16Zr16O63Se)", "r²SCAN+rVV10": 54.5, "r²SCAN": 52.4, "PBEsol": 54.9, "LDA": 57.2}, {"member": "n = 2 (Hf16Zr16O62Se2)", "r²SCAN+rVV10": 62.0, "r²SCAN": 59.7, "PBEsol": 61.9, "LDA": 64.3}, {"member": "n = 4 (Hf16Zr16O60Se4)", "r²SCAN+rVV10": 64.9, "r²SCAN": 62.7, "PBEsol": 64.6, "LDA": 66.6}], "agreement": {"margin": 0.3, "all methods": {"on_each_member's_sign": {"agree": 4, "disagree": 0}, "on_each_pair's_order": {"agree": 6, "disagree": 0}}, "r²SCAN against r²SCAN+rVV10": {"on_each_member's_sign": {"agree": 4, "disagree": 0}, "on_each_pair's_order": {"agree": 6, "disagree": 0}, "mean_difference": -2.1, "mean_absolute_difference_as_percent_of_the_mean_size": 3.6, "mean_absolute_difference_in_changes_between_members_as_percent_of_their_mean_size": 3.9}, "PBEsol against r²SCAN+rVV10": {"on_each_member's_sign": {"agree": 4, "disagree": 0}, "on_each_pair's_order": {"agree": 6, "disagree": 0}, "mean_difference": 0.175, "mean_absolute_difference_as_percent_of_the_mean_size": 0.6, "mean_absolute_difference_in_changes_between_members_as_percent_of_their_mean_size": 8.6}, "LDA against r²SCAN+rVV10": {"on_each_member's_sign": {"agree": 4, "disagree": 0}, "on_each_pair's_order": {"agree": 6, "disagree": 0}, "mean_difference": 2.4, "mean_absolute_difference_as_percent_of_the_mean_size": 4.1, "mean_absolute_difference_in_changes_between_members_as_percent_of_their_mean_size": 9.8}}}, {"quantity": "the polarisation that reverses across the cation planes, in μC/cm²", "methods_and_checks": ["DFT, from structures that the learned potential PET-MAD proposed. Each semilocal functional has its own relaxations, and any other method is a single point on those of r²SCAN+rVV10. The nearest checks against measurements follow, for r²SCAN+rVV10. The polarisation by the tetragonal route, against spontaneous ones inferred from Y-doped HfO2 films: 12% off on 3 values (mark 20%). This met our marks. That polarisation, against √3 times the remanent one of (111) HfO2 films with Ce, Y or Zr: 2.1 times as large on 5 values (mark 20%); the changes are 46% off; 2 of 2 go the right way. This missed our marks. A remanent value counts only the part of a film that is polar and switches."], "members": [{"member": "n = 0 (Hf16Zr16O64)", "r²SCAN+rVV10": 67.3, "r²SCAN": 68.5, "PBEsol": 67.0, "LDA": 66.7}, {"member": "n = 1 (Hf16Zr16O63Se)", "r²SCAN+rVV10": 65.6, "r²SCAN": 67.0, "PBEsol": 65.5, "LDA": 65.2}, {"member": "n = 2 (Hf16Zr16O62Se2)", "r²SCAN+rVV10": 56.4, "r²SCAN": 58.1, "PBEsol": 56.9, "LDA": 56.2}, {"member": "n = 4 (Hf16Zr16O60Se4)", "r²SCAN+rVV10": 51.3, "r²SCAN": 53.2, "PBEsol": 52.4, "LDA": 52.3}], "agreement": {"margin": 0.3, "all methods": {"on_each_member's_sign": {"agree": 4, "disagree": 0}, "on_each_pair's_order": {"agree": 6, "disagree": 0}}, "r²SCAN against r²SCAN+rVV10": {"on_each_member's_sign": {"agree": 4, "disagree": 0}, "on_each_pair's_order": {"agree": 6, "disagree": 0}, "mean_difference": 1.55, "mean_absolute_difference_as_percent_of_the_mean_size": 2.6, "mean_absolute_difference_in_changes_between_members_as_percent_of_their_mean_size": 4.2}, "PBEsol against r²SCAN+rVV10": {"on_each_member's_sign": {"agree": 4, "disagree": 0}, "on_each_pair's_order": {"agree": 6, "disagree": 0}, "mean_difference": 0.3, "mean_absolute_difference_as_percent_of_the_mean_size": 0.8, "mean_absolute_difference_in_changes_between_members_as_percent_of_their_mean_size": 8.4}, "LDA against r²SCAN+rVV10": {"on_each_member's_sign": {"agree": 4, "disagree": 0}, "on_each_pair's_order": {"agree": 6, "disagree": 0}, "mean_difference": -0.05, "mean_absolute_difference_as_percent_of_the_mean_size": 0.9, "mean_absolute_difference_in_changes_between_members_as_percent_of_their_mean_size": 8.7}}}]}